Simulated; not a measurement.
{"formula": "Cu2Au2Sn", "space_group": "P4/mbm", "property": "relaxed structure and formation energy", "method": {"name": "r²SCAN", "program": "dft", "known_error": "On alloys and other crystals with few anions or none in our tests, it missed measured formation enthalpies by 0.05 eV per atom and volumes by 1.5% on average. Its competing phases and elements may have used any of our builds. Put on one zero, their energies agreed within 0.13 meV per atom in nine of ten, but about one magnetic run in fifty ended in another state."}, "notes": ["A learned potential took the relaxation's first steps, and DFT finished it. No distortion of lower symmetry was looked for, except any that an order of spins or orbitals brings, so the crystal may be unstable against one.", "The values with spin–orbit coupling rest on a further run, with no atom moved. All the others leave it out.", "The hull is built from a list of measured and predicted phases of these elements, in the same method. Most of those were relaxed by a learned potential and then loosely by DFT, which in a few left the potential's cell as it was.", "In our tests the cohesive energies of 22 transition metals missed by 0.4 eV per atom on average, and a compound carries its elements' errors in proportion.", "The states at the Fermi level are averaged over about 0.1 eV.", "The formation energy is relative to fcc Cu, fcc Au and grey Sn.", "Our list of phases has no other structure of this formula, so none was compared.", "r²SCAN puts grey tin, the reference for Sn, about 0.1 eV per atom too far below white tin, the metal (against the real difference in Mehl et al., arXiv:2010.07168). So a metal's formation energy can be about 0.1 eV too high for each Sn atom, as our fit to measured intermetallics also finds, with a wide scatter. That changes its energy above the hull only where elemental Sn is a competing phase."], "structure": {"cell": {"a": 6.963, "c": 3.384}, "sites": [["Cu", "4g", 0.1342, 0.6342, 0], ["Au", "4h", 0.342, 0.842, 0.5], ["Sn", "2a", 0, 0, 0]], "relaxed_in": "r²SCAN", "before_relaxation": {"source": "a calculated one from the Alexandria database", "space_group": "P4/mbm", "cell": {"a": 7.047, "c": 3.434}, "sites": [["Cu", "4g", 0.1335, 0.6335, 0], ["Au", "4h", 0.3411, 0.8411, 0.5], ["Sn", "2a", 0, 0, 0]]}}, "values": {"formation_energy_eV_per_atom": 0.009, "energy_above_hull_meV_per_atom": 89, "cohesive_energy_eV_per_atom": 3.57, "band_gap_eV": 0.0, "states_at_fermi_level_per_eV_per_atom": 0.25, "unenhanced_sommerfeld_coefficient_mJ_per_K2_per_mol_of_atoms": 0.58, "density_g_per_cm3": 12.95, "volume_Å3_per_atom": 16.41, "magnetic_order": "none", "formation_energy_with_spin_orbit_eV_per_atom": 0.009, "band_gap_with_spin_orbit_eV": 0.0, "states_at_fermi_level_with_spin_orbit_per_eV_per_atom": 0.25, "dimensions_of_bonding": 3, "is_polar": false, "nearest_neighbours_Å": {"Cu–Cu": 2.64, "Cu–Au": 2.65, "Cu–Sn": 2.71}, "neighbours": {"Cu": "1 Cu at 2.64 Å, 6 Au (4 at 2.65 and 2 at 2.66 Å) and 2 Sn at 2.71 Å", "Au": "6 Cu (4 at 2.65 and 2 at 2.66 Å), 1 Au at 3.11 Å and 4 Sn at 3.12 Å", "Sn": "4 Cu at 2.71 Å, 8 Au at 3.12 Å and 2 Sn at 3.38 Å"}, "lowest_mixture_of_other_formulas": [{"formula": "Cu3Au", "space_group": "Pm-3m", "share_of_atoms": 0.4, "formation_energy_eV_per_atom": -0.041, "structure_is_from": "the Materials Project"}, {"formula": "AuSn", "space_group": "P6_3/mmc", "share_of_atoms": 0.4, "formation_energy_eV_per_atom": -0.13, "structure_is_from": "the Materials Project"}, {"formula": "CuAu", "space_group": "P4/mmm", "share_of_atoms": 0.2, "formation_energy_eV_per_atom": -0.055, "structure_is_from": "the Materials Project"}], "energy_above_that_mixture_meV_per_atom": 89}, "notes_on_the_results": {"notes": ["No lower state came from starting with parallel spins.", "Its electrons could fill whole bands, but these overlap the next by at least 1.47 eV."]}, "run_times": {"relaxation_and_ground_state": ["The learned potential PET-MAD, first guess at the structure, which DFT may not use (10 atoms): 14 s on 4 vCPUs (AMD EPYC).", "r²SCAN single point, 5 runs (10 atoms): from 12 s (180 k-points, light settings) to 28 s (500 k-points) on 4 vCPUs (Intel Xeon), summing to 87 s.", "r²SCAN relaxation (10 atoms, 224 k-points, 6 steps): 30 s on 4 vCPUs (Intel Xeon).", "r²SCAN relaxation (10 atoms, 500 k-points, 4 steps): 14 s on 16 vCPUs (Intel Xeon).", "r²SCAN single point with band energies (10 atoms, 256 k-points, bands at 158 k-points): 12 s on 16 vCPUs (Intel Xeon).", "r²SCAN single point with density of states (10 atoms, 108 k-points, 864-point k-mesh for the density of states): 21 s on 4 vCPUs (Intel Xeon).", "r²SCAN+SOC single point with density of states (10 atoms, 108 k-points, 864-point k-mesh for the density of states): 28 s on 16 vCPUs (Intel Xeon).", "Together these used 25 vCPU-minutes."]}}